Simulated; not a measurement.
{"material": "amorphous Hf₇₀Al₂₁Ti₉ oxide", "nominal_atomic_percent": {"Al": 7.25, "Hf": 24.18, "O": 65.46, "Ti": 3.11}, "how_its_cells_were_made": "The learned potential PET-MAD-S 1.6 cooled 6 melts of about 100 atoms (starting temperature 4200 to 4400 K) at 92 to 98 K/ps, with its pressure corrected to DFT's, to 45% of their starting temperature, and then to 300 K in a few ps. VASP, in r²SCAN+rVV10 without spin, then relaxed each glass's atoms and volume at 0 K. Springs kept the hot anions from pairing. So fast a quench leaves more disorder than a real glass has, and the composition may really crystallise or unmix.", "cells": 6, "density": {"method": "The volume that VASP's r²SCAN+rVV10 gave after the learned potential's quench.", "known_error": "It was 4% from the measured density (root mean square) in 45 oxide glasses and dense films.", "g_per_cm3": 7.84}, "thermal_conductivity": {"method": "Calculated by the harmonic theory of Allen and Feldman, in r²SCAN+rVV10 without spin, by our plane-wave PAW DFT code. That relaxed each cell's atoms again at its volume, to 0.003 eV/Å, and found its force constants by perturbation theory, at 500 eV and Γ. They were interpolated to 4×4×4 wavevectors, with the long-ranged forces of the Born charges. A mode's diffusivity sums its couplings to the others by the heat flux, and we gave that sum's delta function a Gaussian's standard deviation of 1.2 to 1.3 meV, which is four spacings of the lower half of the modes. The modes have Bose–Einstein statistics, and the structure is frozen at every temperature. Anharmonicity, the long free paths of sound waves, any electrons' heat and a film's interfaces are left out.", "known_error": "It usually reads low, and it failed its check on films. For about 55 bulk oxide glasses at room temperature, it gave a median 0.8 of the measured value, and 0.65 to 1.1 for eight in ten. About a quarter of those were measured as diffusivities, which we multiplied by our own heat capacities. For 19 oxide and nitride films the median was 0.8 too, but that range was 0.5 to 1.6, and it predicted the changes between one laboratory's films no better than assuming none. In–Zn and In–Ga–Zn oxides read 0.45 to 0.75, and no oxide of Hf or Zr could be checked. Other temperatures are nearly unchecked, and the cold values can be much lower still, as Si₃N₄'s was at 100 K.", "numerical_tests": "In tests on three to fourteen oxide cells each, other k-points, a higher cutoff or HSE06 moved the value at 300 K by under 2%. Twice the atoms moved Al₂O₃'s by 2%, and SiO₂'s by −1 ± 8%. VASP's force constants, with our own sum, agreed within 3% in two cells.", "cautions": ["Some of these results are doubtful; see the notes after them."], "at_300_k_w_per_m_k": 0.823, "its_standard_error_over_the_cells": 0.02, "by_cell_at_300_k_w_per_m_k": {"1": 0.752, "2": 0.786, "3": 0.866, "4": 0.868, "5": 0.791, "6": 0.874}, "thermal_diffusivity_at_300_k_mm2_per_s": 0.327, "by_temperature_w_per_m_k": {"100 K": 0.373, "150 K": 0.531, "200 K": 0.658, "250 K": 0.753, "300 K": 0.823, "400 K": 0.912, "500 K": 0.963, "600 K": 0.994}, "notes_on_the_results": {"cautions": ["In cell 5, some interpolated modes away from Γ are imaginary, and are left out."]}}, "minimum_thermal_conductivity": {"method": "Cahill and Pohl's formula, for comparison, with the speeds of sound from Voigt's averages of VASP's r²SCAN+rVV10 elastic constants. For those a learned potential proposed how the ions follow a strain.", "known_error": "For about 75 oxides and nitrides, the value at 300 K was a median 1.0 times the measured one, and 0.7 to 1.6 for eight in ten. Such cells' Young's moduli average about a fifth under the measured ones, so the speeds are probably a tenth low.", "longitudinal_and_transverse_speeds_km_per_s": [5.1, 2.66], "at_300_k_w_per_m_k": 0.98, "at_high_temperature_w_per_m_k": 1.1}, "thermodynamics": {"method": "Our harmonic sums over the same r²SCAN+rVV10 modes of our DFT code, at constant volume.", "known_error": "They weren't checked against measurements. They leave out anharmonicity, expansion, the glass transition and the configurational entropy.", "heat_capacity_j_per_g_k": {"100 K": 0.126, "150 K": 0.193, "200 K": 0.247, "250 K": 0.289, "300 K": 0.321, "400 K": 0.362, "500 K": 0.385, "600 K": 0.4}, "vibrational_entropy_at_300_k_j_per_k_and_mole_of_atoms": 18.7, "zero_point_energy_mev_per_atom": 72.7}, "vibrations": {"method": "Our sums over the same harmonic r²SCAN+rVV10 modes and Allen–Feldman diffusivities of our DFT code, with the cells pooled. A participation ratio is 1 where all atoms share a mode's energy equally.", "known_error": "They weren't checked against measurements. In four cells of various glasses, VASP's wavenumbers agreed within about 5 cm⁻¹ (root mean square). So small a cell describes the lowest band poorly, and overstates a localised mode's participation ratio.", "columns": ["per cent of the modes", "their mean diffusivity in mm²/s", "per cent of the conductivity at 300 K", "their mean participation ratio at Γ", "per cent of the infrared intensity at Γ, by the Born charges of every cell"], "by_wavenumber_per_cm": {"0 to 50": [1.6, 0.852, 5.5, 0.14, 0.2], "50 to 100": [7.0, 0.469, 13.6, 0.2, 0.6], "100 to 150": [9.0, 0.357, 13.1, 0.23, 1.3], "150 to 200": [7.9, 0.296, 9.3, 0.31, 2.6], "200 to 250": [7.4, 0.273, 7.7, 0.38, 5.6], "250 to 300": [7.0, 0.284, 7.2, 0.39, 8.8], "300 to 350": [7.0, 0.312, 7.5, 0.38, 11.3], "350 to 400": [7.0, 0.315, 7.0, 0.37, 10.5], "400 to 450": [7.0, 0.3, 6.2, 0.36, 9.9], "450 to 500": [6.8, 0.297, 5.6, 0.35, 11.9], "500 to 550": [6.3, 0.294, 4.7, 0.33, 9.6], "550 to 600": [5.8, 0.276, 3.7, 0.3, 7.5], "600 to 650": [4.6, 0.29, 2.8, 0.3, 5.9], "650 to 700": [3.8, 0.307, 2.2, 0.29, 3.9], "700 to 750": [3.8, 0.297, 1.9, 0.27, 3.2], "750 to 800": [3.5, 0.229, 1.2, 0.21, 2.5], "800 to 850": [2.5, 0.176, 0.6, 0.15, 2.1], "850 to 900": [1.4, 0.131, 0.2, 0.07, 1.8], "900 to 950": [0.5, 0.115, 0.1, 0.04, 0.8]}}, "dielectric_response": {"method": "Perturbation theory in r²SCAN+rVV10 by our DFT code, on a shifted 2×2×2 mesh, with the ions' part from the harmonic modes at Γ. One soft mode can dominate that part in a cell, so these are medians over every cell.", "known_error": "These weren't themselves checked against measurements. In 356 oxide cells both constants were a median 2% above those of a method in VASP, whose static constant erred by about 25% against measured oxides. That one was 1.6 to 1.8 times too high for five of nine films with much La or Zr, and only 0.4 to 0.6 of the four highest measured constants, those of Nb₂O₅, SrTa₂O₆, LaLuO₃ and a bismuth borate.", "electronic_dielectric_constant": 4.15, "static_dielectric_constant": 18.3, "mean_born_charges_e": {"Al": 3.0, "Hf": 4.95, "O": -2.39, "Ti": 4.64}}, "run_times": ["r²SCAN+rVV10 relaxation, perturbation theory with a field and Allen–Feldman sums in our DFT code, 6 runs (96 to 104 atoms): 628 to 884 s each on 16 vCPUs (AMD EPYC)."]}